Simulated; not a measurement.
{"material": "Hf0.5Zr0.5O2 with Be on 3.12% of the cation sites and compensating vacancies on 1.56% of the O sites, as a (111) film at -2% biaxial strain", "series": ["Hf0.5Zr0.5O2 with 1 X on cation sites and 1 anion vacancy, in a cell of 32 formula units, as a (111) film at -2% strain: the element X changes", "Hf0.5Zr0.5O2 with 1 Be on cation sites and 1 anion vacancy, in a cell of 32 formula units, as a (111) film: the strain changes", "Fluorite oxides with 1 Be on cation sites and 1 anion vacancy, in a cell of 32 formula units, as a (111) film at -2% strain: the host changes"], "method": "Plane-wave PAW DFT in our DFT code, with static nuclei, in a neutral periodic cell of 32 formula units, Zr16Hf15BeO63. Structures were searched with the learned potential PET-MAD, which also proposed the steps, and relaxed on r²SCAN+rVV10's forces at the k-point (¼, ¼, ¼). Values in r²SCAN, PBEsol and LDA are each relaxed again in that functional, on its own lattice, and HSE06's are single points on the r²SCAN+rVV10 structures. Energies, gaps and charges are taken on four k-points that include Γ, after a search for lower electronic states, which also tries spin in the main method, and in the others if the gap is narrow. A gap is between the last filled and the first empty level there, a defect's included. The smooth cutoff is centred at 570 eV, or 510 eV in HSE06. The film is a bulk cell with no surfaces, whose plane is held at this strain from the same composition's stress-free polar phase (positive is tensile). It can stretch and shear out of that plane. The polar phase's long axis is a, its polar and spacer layers alternate along b, and its polar axis is c. Space groups are those of the pure oxides. Each phase was tested for a plateau by relaxing its atoms further, towards 0.001 eV/Å, and then its cell if they moved, and any fall of over 0.5 meV per formula unit was kept. The cations are in one fixed quasi-random arrangement. VASP 6.6.1 repeated the r²SCAN+rVV10 points at (¼, ¼, ¼) and 600 eV. Coordinations are Hoppe's effective ones, with their weighted bond lengths. PET-MAD tried each compensating vacancy or guest anion on each site in turn, separately in each stress-free phase. The search for the tetragonal phase leans against forms in which Hf and Zr lose their eighth bond, and of two searches for a sevenfold phase, one that keeps it whole is preferred to one that half collapses. Each rival phase is clamped to the same plane, in the lowest of the orientations that fit it best. The polar phase has the film's named orientation, and is listed again in its own lowest one, which is the fair match for its rivals. Lattices are in the first one's axes. The orientations that are tried follow the pure phase's shape and symmetry, so with dopants or vacancies an untried one can lie lower. The other methods keep the main one's orientations, which needn't be their lowest, as the functionals differ in how far they favour a denser one. A phase that wasn't found may last in an orientation that fits less well. Two cells' levels are lined up by the mean electrostatic potential at their O atoms. There is no vibrational, surface or interface energy.", "known_errors": ["The checks against measurements give mean differences, for r²SCAN+rVV10 unless another method is named. Our marks were set beforehand. A value's is in brackets, and changes between compositions or stresses have to be within 50% of their size, with 80% going the right way.", "The polar phase's lattice constants, against measured ones of HfO2 with Ce, Y or Zr and of ZrO2: 0.6% off on 16 values (mark 1%). This met our marks.", "The HSE06 gap, against a film of Hf0.5Zr0.5O2: 6% too high on 1 value (mark 10%). This met our marks.", "The tetragonal phase's energy over the monoclinic's at 0 K, against the heats of that change in hot HfO2 and ZrO2: 28% too high on 2 values (mark 30%); the change is 98% off. This missed our marks.", "Whether the dopants with which one lab found a high remanent polarisation (Y, La, Sr, Ba, Nd, Sm and Er) favour polar over monoclinic HfO2, at 6.25%, more than those with a low one (Al, Ga, In, Mg, Co and Ni): 42 of 42 pairs go the right way. This met our marks. The order within either group wasn't tested.", "Which way HfO2's phases move with more Y, Sr, Ba, Mg or Ce, against experiment: 5 of 6 go the right way. This met our marks. The wrong one is Mg's.", "Other dopants weren't checked, nor the effects of vacancies or strain.", "VASP's r²SCAN+rVV10 differs by 6% on 23 energies (of 36 meV per formula unit on average).", "In undoped crystals, on 33 energies (of 47 meV per formula unit on average), the differences from the RPA are 6% for r²SCAN+rVV10, 33% for r²SCAN, 13% for PBEsol, 35% for LDA and 50% for HSE06.", "A doped cell's stress-free phases are searched twice, the second time harder. So a lower form may remain.", "Another quasi-random arrangement of the dopants changed 84 energies between phases by 24% on average, and 28 meV per formula unit at most."], "doubts": ["Some of these results are doubtful; see the notes after them."], "lowest_of_these": {"r²SCAN+rVV10": "antipolar", "r²SCAN": "monoclinic or antipolar (within 2 meV)", "PBEsol": "antipolar", "LDA": "antipolar", "HSE06": "monoclinic", "r²SCAN+rVV10 in VASP": "antipolar"}, "phases": {"polar orthorhombic (Pca2₁)": {"search": "PET-MAD relaxed 17 starts, of which 17 kept this phase, and r²SCAN+rVV10 refined 2.", "r²SCAN+rVV10": {"a_b_c_A": [5.209, 5.002, 5.04], "angles_deg": [88.6, 88.6, 88.5], "volume_per_cation_site_A3": 32.79, "by_element": {"Be": {"coordination": 3.7, "bond_A": 1.691, "bader_charge_e": 1.77}, "Hf": {"coordination": 6.7, "bond_A": 2.114, "bader_charge_e": 2.72}, "Zr": {"coordination": 6.7, "bond_A": 2.133, "bader_charge_e": 2.68}, "O": {"bond_A": 2.103, "bader_charge_e": -1.36}}, "mean_anion_shifts_from_fluorite_A": {"tetragonal_along_a": 0.34, "polar_along_c": 0.261, "antipolar_along_c": 0.292}, "mean_stress_in_the_plane_GPa": -6.6, "rms_shift_from_the_pure_phase_A": 0.14}, "r²SCAN": {"a_b_c_A": [5.224, 5.013, 5.055], "angles_deg": [88.6, 88.6, 88.5]}, "PBEsol": {"a_b_c_A": [5.202, 4.997, 5.033], "angles_deg": [88.6, 88.5, 88.5]}, "LDA": {"a_b_c_A": [5.157, 4.959, 4.99], "angles_deg": [88.6, 88.5, 88.5]}, "gap_eV": {"r²SCAN+rVV10": 4.33, "r²SCAN": 4.39, "PBEsol": 3.88, "LDA": 3.85, "HSE06": 5.51}, "lowest_sites_found": [{"what": "anion vacancy", "bonded_sites": ["Be", "Hf", "Zr"]}]}, "monoclinic (P2₁/c)": {"search": "PET-MAD relaxed 18 starts, of which 17 kept this phase, and r²SCAN+rVV10 refined 2.", "r²SCAN+rVV10": {"a_b_c_A": [5.064, 5.132, 5.319], "angles_deg": [84.3, 87.1, 88.7], "volume_per_cation_site_A3": 34.33, "by_element": {"Be": {"coordination": 3.0, "bond_A": 1.575, "bader_charge_e": 1.76}, "Hf": {"coordination": 6.3, "bond_A": 2.112, "bader_charge_e": 2.72}, "Zr": {"coordination": 6.3, "bond_A": 2.125, "bader_charge_e": 2.69}, "O": {"coordination": 3.1, "bond_A": 2.094, "bader_charge_e": -1.36}}, "mean_stress_in_the_plane_GPa": -1.9}, "r²SCAN": {"a_b_c_A": [5.076, 5.146, 5.34], "angles_deg": [84.2, 87.1, 88.7]}, "PBEsol": {"a_b_c_A": [5.059, 5.129, 5.316], "angles_deg": [84.2, 87.0, 88.6]}, "LDA": {"a_b_c_A": [5.017, 5.085, 5.256], "angles_deg": [84.4, 87.2, 88.7]}, "gap_eV": {"r²SCAN+rVV10": 4.51, "r²SCAN": 4.51, "PBEsol": 4.0, "LDA": 4.0, "HSE06": 5.66}, "last_filled_and_first_empty_levels'_shifts_from_the_polar_phase_eV": {"HSE06": [-0.05, 0.1]}, "lowest_sites_found": [{"what": "anion vacancy", "bonded_sites": ["Be", "Hf", "Zr"], "nearest_dopant_A": 1.9}]}, "antipolar orthorhombic (Pbca)": {"search": "PET-MAD relaxed 19 starts, of which 19 kept this phase, and r²SCAN+rVV10 refined 2.", "r²SCAN+rVV10": {"a_b_c_A": [5.203, 4.985, 5.049], "angles_deg": [88.7, 88.5, 88.7], "volume_per_cation_site_A3": 32.71, "by_element": {"Be": {"coordination": 3.0, "bond_A": 1.578, "bader_charge_e": 1.76}, "Hf": {"coordination": 6.7, "bond_A": 2.117, "bader_charge_e": 2.72}, "Zr": {"coordination": 6.7, "bond_A": 2.136, "bader_charge_e": 2.68}, "O": {"bond_A": 2.099, "bader_charge_e": -1.36}}, "mean_stress_in_the_plane_GPa": -6.0}, "r²SCAN": {"a_b_c_A": [5.216, 4.999, 5.065], "angles_deg": [88.6, 88.6, 88.8]}, "PBEsol": {"a_b_c_A": [5.197, 4.981, 5.042], "angles_deg": [88.6, 88.5, 88.7]}, "LDA": {"a_b_c_A": [5.154, 4.942, 4.997], "angles_deg": [88.7, 88.5, 88.7]}, "gap_eV": {"r²SCAN+rVV10": 4.37, "r²SCAN": 4.37, "PBEsol": 3.83, "LDA": 3.82, "HSE06": 5.49}, "last_filled_and_first_empty_levels'_shifts_from_the_polar_phase_eV": {"HSE06": [0.04, 0.02]}, "lowest_sites_found": [{"what": "anion vacancy", "bonded_sites": ["Be", "Hf", "Hf"], "nearest_dopant_A": 2.0}]}, "tetragonal (P4₂/nmc)": {"search": "PET-MAD relaxed 19 starts, of which 19 kept this phase, and r²SCAN+rVV10 refined 3.", "r²SCAN+rVV10": {"a_b_c_A": [5.083, 5.07, 5.191], "angles_deg": [86.2, 88.3, 89.2], "volume_per_cation_site_A3": 33.35, "by_element": {"Be": {"coordination": 3.9, "bond_A": 1.672, "bader_charge_e": 1.77}, "Hf": {"coordination": 6.4, "bond_A": 2.119, "bader_charge_e": 2.73}, "Zr": {"coordination": 6.5, "bond_A": 2.141, "bader_charge_e": 2.69}, "O": {"coordination": 3.2, "bond_A": 2.107, "bader_charge_e": -1.36}}, "mean_stress_in_the_plane_GPa": -1.2, "rms_shift_from_the_pure_phase_A": 0.24, "share_of_Hf_and_Zr_with_eight_bonds_of_those_that_vacancies_allow": 0.55}, "r²SCAN": {"a_b_c_A": [5.099, 5.086, 5.224], "angles_deg": [86.0, 88.1, 89.1]}, "PBEsol": {"a_b_c_A": [5.079, 5.067, 5.187], "angles_deg": [86.1, 88.2, 89.1]}, "LDA": {"a_b_c_A": [5.033, 5.022, 5.113], "angles_deg": [86.6, 88.6, 89.2]}, "gap_eV": {"r²SCAN+rVV10": 4.5, "r²SCAN": 4.52, "PBEsol": 4.01, "LDA": 3.99, "HSE06": 5.66}, "last_filled_and_first_empty_levels'_shifts_from_the_polar_phase_eV": {"HSE06": [-0.06, 0.1]}, "lowest_sites_found": [{"what": "anion vacancy", "bonded_sites": ["Be", "Hf", "Hf", "Zr"]}]}, "non-polar orthorhombic (Pbcn)": {"search": "PET-MAD relaxed 2 starts, of which 0 kept this phase, and r²SCAN+rVV10 refined 1.", "not_found": "In r²SCAN+rVV10 it relaxed to a structure nearer to the monoclinic phase. It ended 0.26 Å rms from the pure monoclinic phase, with 1 atom over 0.7 Å from its sites, and 42% of the way to the tetragonal phase. That end lies at +5.8 meV per formula unit from the polar phase."}, "best-oriented polar": {"search": "PET-MAD relaxed 22 starts, of which 22 kept this phase, and r²SCAN+rVV10 refined 4.", "r²SCAN+rVV10": {"a_b_c_A": [5.209, 5.002, 5.04], "angles_deg": [88.6, 88.6, 88.5], "volume_per_cation_site_A3": 32.79, "by_element": {"Be": {"coordination": 3.7, "bond_A": 1.691, "bader_charge_e": 1.77}, "Hf": {"coordination": 6.7, "bond_A": 2.114, "bader_charge_e": 2.72}, "Zr": {"coordination": 6.7, "bond_A": 2.133, "bader_charge_e": 2.68}, "O": {"bond_A": 2.103, "bader_charge_e": -1.36}}, "mean_stress_in_the_plane_GPa": -6.6}, "r²SCAN": {"a_b_c_A": [5.224, 5.013, 5.055], "angles_deg": [88.6, 88.6, 88.5]}, "PBEsol": {"a_b_c_A": [5.201, 4.997, 5.033], "angles_deg": [88.6, 88.5, 88.5]}, "LDA": {"a_b_c_A": [5.157, 4.959, 4.99], "angles_deg": [88.6, 88.5, 88.5]}, "gap_eV": {"r²SCAN+rVV10": 4.33, "r²SCAN": 4.39, "PBEsol": 3.88, "LDA": 3.85, "HSE06": 5.51}, "last_filled_and_first_empty_levels'_shifts_from_the_polar_phase_eV": {"HSE06": [0.0, 0.0]}}}, "r²SCAN+rVV10_structure_of_the_polar_phase": {"cell_A": [[10.416, 0.127, 0.12], [0.137, 10.001, 0.12], [0.137, 0.127, 10.078]], "fractional_positions": {"Be": "0.0481 0.0131 0.0724", "Hf": "0.0168 0.0084 0.4941; 0.9831 0.2396 0.7464; 0.0151 0.5025 0.4964; 0.9833 0.7418 0.2512; 0.2664 0.2400 0.5000; 0.2674 0.7412 0.4999; 0.4853 0.2413 0.2478; 0.4816 0.2392 0.7455; 0.5087 0.5055 0.9988; 0.5146 0.5060 0.5008; 0.4809 0.7396 0.2490; 0.7368 0.0151 0.7451; 0.7730 0.2361 0.9935; 0.7685 0.2387 0.4935; 0.7475 0.7361 0.0093", "Zr": "0.9876 0.2378 0.2396; 0.0127 0.5140 0.9966; 0.9846 0.7381 0.7295; 0.2406 0.0108 0.2538; 0.2205 0.0148 0.7615; 0.2645 0.2427 0.9955; 0.2336 0.5113 0.2465; 0.2346 0.5101 0.7501; 0.2568 0.7534 0.9969; 0.5181 0.0093 0.9973; 0.5167 0.0095 0.4987; 0.4797 0.7443 0.7478; 0.7425 0.0106 0.2410; 0.7347 0.5024 0.2507; 0.7336 0.5063 0.7521; 0.7621 0.7402 0.4988", "O": "0.1365 0.1375 0.1210; 0.1205 0.1496 0.3733; 0.1276 0.1434 0.6198; 0.1305 0.1759 0.8639; 0.0658 0.4133 0.1773; 0.1841 0.4107 0.4294; 0.0655 0.4141 0.6802; 0.1862 0.4243 0.9363; 0.1256 0.6527 0.1231; 0.1175 0.6466 0.3743; 0.1315 0.6441 0.6186; 0.1097 0.6586 0.8713; 0.0649 0.9178 0.2029; 0.1881 0.9139 0.4378; 0.0596 0.9148 0.6833; 0.1490 0.9247 0.9513; 0.3887 0.1070 0.1255; 0.3703 0.1070 0.3755; 0.3796 0.1059 0.6262; 0.3685 0.1033 0.8754; 0.3155 0.3388 0.1816; 0.4357 0.3388 0.4312; 0.3154 0.3420 0.6764; 0.4327 0.3414 0.9246; 0.3785 0.6082 0.1235; 0.3668 0.6048 0.3746; 0.3824 0.6078 0.6243; 0.3615 0.6104 0.8750; 0.3151 0.8398 0.1813; 0.4353 0.8400 0.4306; 0.3074 0.8395 0.6875; 0.4280 0.8456 0.9310; 0.6375 0.1439 0.1200; 0.6213 0.1471 0.3702; 0.6307 0.1487 0.6199; 0.6158 0.1470 0.8717; 0.5644 0.4103 0.1809; 0.6825 0.4102 0.4312; 0.5655 0.4124 0.6841; 0.6833 0.4121 0.9335; 0.6246 0.6394 0.1276; 0.6150 0.6449 0.3753; 0.6308 0.6439 0.6265; 0.6092 0.6464 0.8794; 0.5732 0.9037 0.1753; 0.6863 0.9115 0.4239; 0.5661 0.9139 0.6814; 0.6963 0.9110 0.9268; 0.9003 0.0979 0.1088; 0.8712 0.1032 0.3664; 0.8813 0.1050 0.6153; 0.8609 0.1161 0.8587; 0.8154 0.3315 0.1770; 0.9332 0.3398 0.4237; 0.8149 0.3419 0.6706; 0.9289 0.3540 0.9194; 0.8761 0.6036 0.1248; 0.8663 0.6056 0.3732; 0.8814 0.6016 0.6229; 0.8648 0.6379 0.8761; 0.8231 0.8394 0.1666; 0.9361 0.8360 0.4359; 0.8147 0.8409 0.6798"}}, "notes_on_the_results": {"doubts": ["The cell that is listed as the monoclinic phase is strongly distorted, and lies 40% of the way to the tetragonal phase.", "The cell that is listed as tetragonal is so only on average. It has distorted with the cell's own period, and only 55% of the Hf and Zr that could have eight bonds keep them. An undistorted tetragonal phase would lie higher."]}, "run_times": ["one phase's search with PET-MAD, and its r²SCAN+rVV10 relaxations in our DFT code, 10 runs (95 atoms): 576 to 2,629 s each on 8 vCPUs (AMD EPYC).", "tighter r²SCAN+rVV10 relaxations of the phases in our DFT code, 6 runs (95 atoms): 58 to 112 s each on 8 vCPUs (AMD EPYC, AMD EPYC 9755).", "one phase's r²SCAN+rVV10 relaxations in our DFT code as a clamped film, with starts and steps from PET-MAD, 6 runs (95 atoms): 150 to 845 s each on 8 vCPUs (AMD EPYC, AMD EPYC 9755, Intel Xeon).", "r²SCAN+rVV10 single points in our DFT code, with a search for lower electronic states and Bader charges (95 atoms): 2,136 s on 8 vCPUs (AMD EPYC 9755).", "the phases, bands and saddle relaxed again in r²SCAN, in our DFT code, with steps from PET-MAD (95 atoms): 2,479 s on 8 vCPUs (AMD EPYC 9755).", "tighter r²SCAN relaxations of the phases in our DFT code (95 atoms): 387 s on 8 vCPUs (AMD EPYC 9755).", "r²SCAN single points in our DFT code, with a search for lower electronic states (95 atoms): 863 s on 8 vCPUs (AMD EPYC 9755).", "the phases, bands and saddle relaxed again in PBEsol, in our DFT code, with steps from PET-MAD (95 atoms): 1,309 s on 8 vCPUs (AMD EPYC 9755).", "tighter PBEsol relaxations of the phases in our DFT code (95 atoms): 261 s on 8 vCPUs (AMD EPYC 9755).", "PBEsol single points in our DFT code, with a search for lower electronic states (95 atoms): 255 s on 8 vCPUs (AMD EPYC 9755).", "the phases, bands and saddle relaxed again in LDA, in our DFT code, with steps from PET-MAD (95 atoms): 1,681 s on 8 vCPUs (AMD EPYC 9755).", "tighter LDA relaxations of the phases in our DFT code (95 atoms): 191 s on 8 vCPUs (AMD EPYC 9755).", "LDA single points in our DFT code, with a search for lower electronic states (95 atoms): 182 s on 8 vCPUs (AMD EPYC 9755).", "HSE06 single points in our DFT code, with a search for lower electronic states, 2 runs (95 atoms): 18 to 93 s each on one H100."]}